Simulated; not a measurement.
{"formula": "I", "space_group": "Cmce", "property": "relaxed structure and ground state", "method": {"name": "r²SCAN0", "program": "dft", "in_general": "The crystal is relaxed with density functional theory in a plane-wave PAW code, using r²SCAN0, a hybrid of r²SCAN with a quarter of exact exchange, with spin. DFT starts from a learned potential's guess (PET-MAD or PET-OMat) where that lies near the starting structure, and from the starting structure too where the guess goes far. A few collinear magnetic orders are tried wherever a moment survives, and the relaxation keeps the starting symmetry unless such an order lowers it. All this is at 0 K, for perfectly ordered crystals, without zero-point energy, spin–orbit coupling, a Hubbard U or long-range dispersion forces. Here r²SCAN relaxes each crystal first and searches its magnetic orders. r²SCAN0 then relaxes it again on a coarser k-mesh, and its energy is corrected to the usual mesh by the change that r²SCAN shows between the two. In HSE06, where we tested it, that leaves an error of about 2 meV per atom in an insulator, and up to 20 in a metal. Where both functionals give a crystal no moments and a gap of over 0.15 eV, and r²SCAN shows that the coarser mesh displaces its structure, that is corrected in the same way.", "caveats": ["Spin–orbit coupling, which is left out, may narrow this gap. In our tests on 207 iodides, pooled over methods from PBE and r²SCAN to hybrids and G₀W₀, it took 0.2 eV off the gap in the median, and up to 0.5."]}, "values": {"volume_Å3_per_atom": 44.75, "density_g_per_cm3": 4.71, "formation_energy_eV_per_atom": -0.001, "band_gap_eV": 2.89, "least_direct_gap_eV": 2.98, "magnetic_order": "none"}, "structure": {"cell": {"a": 7.624, "b": 4.72, "c": 9.949}, "sites": [["I", "8f", 0, 0.147, 0.1167]], "relaxed_in": "r²SCAN0", "starting_structure": "a measured one from the Crystallography Open Database", "before_relaxation": {"space_group": "Cmce", "cell": {"a": 7.255, "b": 4.795, "c": 9.78}, "sites": [["I", "8f", 0, 0.15, 0.117]]}}, "measured": ["Measured at an unlisted temperature: a = 7.255 Å, b = 4.795 Å and c = 9.780 Å (Harris et al., Journal of the American Chemical Society, 1928; COD 1010091). Cells that old were often given in kX units, and so may be 0.2% too short. The relaxed volume is 5.2% larger. In the measured cell, the relaxed fractional coordinates put every atom within 0.02 Å of its measured place."], "notes_on_the_results": {"notes": ["Relaxed I: space group Cmce, 4 atoms in the primitive cell, 44.75 Å³ per atom, 4.71 g/cm³", "Neighbours: I has 1 I at 2.70 Å.", "The strongest bonds, judged by their lengths, form separate I₂ groups, and the shortest contact between those is I–I at 3.55 Å.", "Formation energy: −0.001 eV per atom, from solid I₂ (space group Cmce).", "Magnetism: no moments.", "r²SCAN had relaxed the crystal to 44.22 Å³ per atom.", "Band gap (r²SCAN0): 2.89 eV, indirect, from the zone-boundary point k = (0.5, 0.5, 0.5) to the zone-boundary point k = (1, 0, 0). The least direct gap is 2.98 eV, at Γ. Spin–orbit coupling, which is left out, may narrow this gap. In our tests on 207 iodides, pooled over methods from PBE and r²SCAN to hybrids and G₀W₀, it took 0.2 eV off the gap in the median, and up to 0.5. On this structure r²SCAN's gap is 1.40 eV, from Γ to the zone-boundary point k = (1, 0, 0), and its least direct gap is 1.45 eV. Here k is in the reciprocal axes of the conventional cell."]}, "run_times": {"this_calculation": ["r²SCAN single point, 5 runs (4 atoms): from 4 s (32 k-points) to 12 s (240 k-points) on 4 vCPUs, summing to 35 s.", "r²SCAN relaxation, 4 runs (4 atoms): from 24 s (75 k-points, 10 steps) to 2.8 min (240 k-points, 15 steps) on 4 vCPUs (Intel Xeon), summing to 5.6 min.", "r²SCAN0 relaxation (4 atoms, 32 k-points, 9 steps): 3.9 min on 16 vCPUs (AMD EPYC).", "r²SCAN0 single point (4 atoms, 32 k-points): 10 s on 16 vCPUs (AMD EPYC).", "r²SCAN single point with band energies, 2 runs (4 atoms, 75 k-points): 8 s (bands at 30 k-points) and 10 s (bands at 76 k-points) on 4 vCPUs (Intel Xeon).", "r²SCAN0 single point with band energies (4 atoms, 108 k-points, bands at 3 k-points): 53 s on 16 vCPUs (AMD EPYC).", "Together these used 1.7 vCPU-hours."]}}